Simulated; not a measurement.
{"formula": "TaCo2B3", "space_group": "Pnma", "property": "magnetic moments under pressure", "method": {"name": "r²SCAN, from cells of slightly less and more volume with the shape and atoms relaxed, at 0 K", "program": "dft", "known_error": "In our tests of r²SCAN on three strongly magnetic metals, the net moment's fall with pressure was within 12% of the measured one in two of them, but three times too small in YFe₂, and in 29 crystals whose d ln m/d ln V was 1 or more, another meta-GGA found no magnetic order in half, and typically differed by a factor of two in the rest."}, "notes": ["The values leave out spin–orbit coupling.", "The remaining notes are on the crystal's structure and ground state.", "r²SCAN puts the magnetic metals Cr, Fe and Co too low in energy beside many of their compounds, so one that has been made can seem unstable, most of all where that element is among its competing phases.", "r²SCAN can give a metal moments that are too large, or that the real one lacks, and can choose the wrong order."], "values": {"log_moment_slope_with_log_volume": 2.87, "hydrostatic_bulk_modulus_GPa": 292}, "structure": {"cell": {"a": 5.345, "b": 3.242, "c": 12.245}, "sites": [["Ta", "4c", 0.0415, 0.25, 0.1846], ["Co", "4c", 0.0161, 0.25, 0.4108], ["Co", "4c", 0.1493, 0.25, 0.9658], ["B", "4c", 0.1258, 0.25, 0.6896], ["B", "4c", 0.2634, 0.25, 0.5544], ["B", "4c", 0.2979, 0.25, 0.815]], "relaxed_in": "r²SCAN", "starting_structure": "a calculated one from the Materials Cloud three-dimensional crystals database, as copied in the data set Massive Atomic Diversity"}, "ground_state": {"method": "r²SCAN", "program": "dft", "energy_above_hull_meV_per_atom": 12, "magnetic_order": "ferromagnetic"}, "notes_on_the_results": {"notes": ["With 2% less and more volume (steps of 0.02 in ln V), and the shape and atoms relaxed, in the same magnetic order, the pressure changes by +6.07 and −5.62 GPa, which is a bulk modulus of 292 GPa. Each 1% of volume changes a by 0.33%, b by 0.36% and c by 0.31%.", "The integral of the spin density's size, which is 0.35 μB per atom, changes by −6.34% when squeezed and by +5.15% when stretched, so d ln m/d ln V is 2.87. The net moment changes by −0.103 and +0.079 μB per formula unit."]}, "run_times": {"this_property": ["r²SCAN relaxation in a fixed cell, 6 runs (24 atoms, 420 k-points, spin-polarised): from 55 s (3 steps) to 89 s (5 steps) on 16 vCPUs (AMD EPYC), summing to 7.1 min."]}}